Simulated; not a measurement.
{"formula": "Cu2SiSe3", "space_group": "Cc", "property": "point defect", "of": {"defect": "Ni on Cu's site", "site": ["Cu", "4a", 0.0088, 0.2548, 0.5013]}, "method": {"name": "r²SCAN supercell at one k-point, searched from several starting structures in PBEsol, corrected for its size, and set against HSE06's band edges", "program": "VASP 6.6.1, with our DFT code for the band edges and the permittivity, and pydefect 0.10.1 for the correction", "known_error": "Twenty-nine levels of Ti to Cu, nearly all in tetrahedral semiconductors, were 0.2 eV from measured ones on average, but both in gaps of over 3.5 eV were 0.8 too high; formation energies were 0.5 eV off for Schottky and Frenkel pairs, nearly all in halides, and a like calculation of neutral oxygen vacancies was 0.8 eV off."}, "notes": ["Where Ni has a partly filled d or f shell, its levels are less sure, since r²SCAN misplaces such a shell.", "The remaining notes are on the crystal's structure and ground state.", "r²SCAN puts Cu's and Ag's filled d levels too high, so such a compound's gap is typically 0.6 to 1.1 eV too narrow, and can close."], "caution": "Some of these results are doubtful; see the notes after them.", "values": {"host_band_gap_eV": 1.4, "stable_charges": [1, 0, -1], "transition_levels": [{"charges": "+1/0", "above_valence_band_eV": 0.55, "below_conduction_band_eV": 0.84}, {"charges": "0/-1", "above_valence_band_eV": 1.29, "below_conduction_band_eV": 0.11}], "formation_energy_with_fermi_level_at_valence_band_top_eV": {"+1": 0.48, "0": 1.03, "-1": 2.31}, "formation_energy_with_fermi_level_in_mid_gap_eV": 1.03, "growth_for_these_energies": {"favours_the_defect": "most", "chemical_potentials_from_elements_at_0_K_eV": {"Ni": -0.63, "Cu": -0.02}, "in_equilibrium_with": ["the phases into which the crystal would decompose, in its place", "solid Cu₃SiSe₄ from OQMD", "solid SiSe₂ (structure by analogy)", "solid Ni₂Si from the Materials Project"]}, "unpaired_electrons": {"+1": 2, "0": 1, "-1": 0}, "capture_of_a_carrier": {"charge_before": 1, "captures": "electron", "zero_phonon_line_eV": 0.84, "relaxation_energy_eV": 0.1, "mean_phonon_energy_meV": null, "huang_rhys_factor": null, "classical_barrier_to_nonradiative_capture_eV": null, "emission_peak_if_radiative_eV": 0.75, "emission_width_at_300_K_eV": 0.17}}, "structure": {"cell": {"a": 6.676, "b": 11.727, "c": 6.681, "beta": 108.48}, "sites": [["Cu", "4a", 0, 0.0867, 0], ["Cu", "4a", 0.0088, 0.2548, 0.5013], ["Si", "4a", 0.0262, 0.4151, 0.0227], ["Se", "4a", 0.3828, 0.4152, 0.1217], ["Se", "4a", 0.3876, 0.0786, 0.143], ["Se", "4a", 0.3875, 0.2418, 0.6251]], "relaxed_in": "r²SCAN", "starting_structure": "a calculated one from the Materials Project"}, "ground_state": {"method": "r²SCAN", "program": "our DFT code", "energy_above_hull_meV_per_atom": 19, "magnetic_order": "none"}, "notes_on_the_results": {"notes": ["Charges from +3 to −1 were calculated, in a supercell of 48 atoms whose images lie 10.2 Å apart. There, at one mean-value k-point, away from Γ, VASP relaxed 22 defect structures with PBEsol, and then, with r²SCAN, the best at each charge that the defect held. A relaxation stops, often at its first step in the second functional, once it is predicted to gain under 4 meV more in the first or 8 meV in the second, and that gain is counted. One that runs out of steps may have up to 50 meV left. The size correction (after Kumagai and Oba) uses a static permittivity of 11.2 to 13.8 by axis. Of two sites it is on the one that is lowest at a charge of +1, by 0.10 eV in PBEsol. Its other charges were started only there, and on another site its levels may differ.", "Aligned by the mean electrostatic potential, HSE06's valence-band top lies 0.57 eV below r²SCAN's, and its conduction-band bottom 0.14 eV above r²SCAN's, whose gap is 0.68 eV with the supercell's settings. Unless it is said below, a deep level stays put while those edges move, so its depth changes by that edge's shift.", "At a charge of +1, with two unpaired electrons and 61% of the atoms' spin on one Ni, it has 4 Se at 2.36 to 2.40 Å, where Cu had 4 Se at 2.38 to 2.42 Å. At a charge of 0, with one unpaired electron and 78% of the atoms' spin on one Ni, it has 4 Se at 2.36 Å, where Cu had 4 Se at 2.38 to 2.42 Å. At a charge of −1, it has 4 Se at 2.26 to 2.33 Å, where Cu had 4 Se at 2.38 to 2.42 Å.", "These energies put the crystal 19 meV per atom above its competing phases of other formulas, which is within the functional's error, so it is taken as level with them, which narrows the chemical potentials' range or fixes them.", "At a charge of +1 the defect can capture an electron from the conduction-band bottom, which frees 0.84 eV. The atoms then move, by 1.3 amu^½ Å in mass-weighted distance, and give 0.10 eV to phonons, so the emission peaks at 0.75 eV. Of that relaxation, 0.02 eV is the correction for the cell's size, mostly for the ions' polarisation beyond it. The motion and its forces are only those within the cell. They relax too little within the cell for the phonons' energy to be told from noise, but by a classical estimate the band is 0.17 eV wide at half its height at 300 K. As it came, that energy is 33 meV, for a Huang–Rhys factor of 2.9, which is only for information. The two states' parabolas cross 1.4 eV up, which is the classical barrier to capture without light. Any error in HSE06's gap passes into these energies. This isn't the light of a transition within Ni's own d or f shells, which wasn't calculated. With so little relaxation the barrier can't be told from noise either. In our tests in GaN, this method's emission peaks were 0.15 to 0.9 eV too low.", "With the Fermi level at the valence-band top, the formation energy is 2.77 eV at a charge of +3. By these runs that charge is never stable, and in a larger cell the defect may not keep it.", "The level (+1/0) lies inside r²SCAN's own valence band, and would leave the gap if it moved with that edge to HSE06's. The level (0/−1) lies inside r²SCAN's own conduction band, and would leave the gap if it moved with that edge to HSE06's. The level (0/−1) lies so near the conduction-band bottom that the charge −1 may not be stable. Only the nearest neighbours are listed, so longer bonds may be left out."]}, "run_times": {"this_property": ["Our DFT code, r²SCAN single point (12 atoms, 36 k-points): 16 s on 4 vCPUs (AMD EPYC).", "Our DFT code, HSE06 single point with band energies (12 atoms, 4×4×4 k-mesh, bands at 1 k-point): 2.0 min on 16 vCPUs (AMD EPYC).", "Our DFT code, r²SCAN single point with band energies (12 atoms, 80 k-points, bands at 4 k-points): 26 s on 4 vCPUs (AMD EPYC).", "Our DFT code, r²SCAN DFPT Γ-point phonons, permittivity and Born charges with their ground state (12 atoms, 180 k-points, 180-point k-mesh for the density and further k-points of its own for the field's response): 3.1 min on 16 vCPUs (AMD EPYC).", "pydefect, finite-size charge corrections, 24 runs: 2 to 3 s each on 4 vCPUs (AMD EPYC), summing to 53 s.", "Its runs, timed or not, include those on the perfect crystal, and any on an element, but not those behind its hull of competing phases."]}}